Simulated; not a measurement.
{"material": "amorphous SiO₂/largely crystalline HfO₂ with an oxide layer of 50% Lu and 50% Pa", "family": "dipole layers between amorphous silica and largely crystalline hafnia", "design": {"dopant": "Lu", "codopant": "Pa", "share": 50}, "added_cations_1e14_per_cm2": {"Lu": 3.63, "Pa": 3.63}, "method": "Learned potentials made this structure. NEP89 quenched the two films, and PET-MAD relaxed them, and then, with every mass set to 25 u, melted the middle of the stack at 5000 K, held it at 3200 K for 4.5 ps, cooled it to 1400 K in 9 ps and then to 100 K, and relaxed it. r²SCAN at 500 eV (PAW, Γ point, dipole correction) then relaxed it for up to 12 steps, towards 0.12 eV/Å. Atoms tagged 0 stayed where the potentials put them, and those tagged 2 moved as one body. The undoped stacks' and crystalline oxides' values were calculated beforehand in the DFT code, with the same PAW files. A threshold shift is the vacuum step of a blank, which is the same stack with a layer of HfO₂, less this stack's.", "check_against_measurements": "This method missed its check: for six elements, differences between mean shifts were 0.32 V off, where 0.25 was allowed and predicting no change gives 0.44. That supports a large change's direction, and not its size. The other quantities are unchecked. No measured shift was compared for Lu. No measured shift was compared for Pa.", "limits": "There is no silicon channel, gate metal or fixed charge, and the layer was put at the interface by hand. The potentials have no explicit long-range electrostatics. PET-MAD's energies favour large dipoles more than r²SCAN's do, so it probably exaggerates differences between layers. The slab's free faces can set its gap. The melt's height is fixed by an assumed volume for each oxide, which the added thickness mostly repeats.", "note": "This is one small glass. Its step scatters from glass to glass by 0.6 to 1.2 V, depending on the layer, so only the mean of many is a prediction. A state's shares are as the DFT code divides it among the atoms, and another division would give other shares.", "zero_of_the_shifts": "The blank only adds HfO₂ to HfO₂, which should shift nothing, yet its vacuum step lies 0.26 ± 0.05 V from that of the stack with no layer, for an unknown cause. So the zero of these shifts is unsure by about that much, and those from the blank were mostly more negative than the measured ones.", "threshold_shift_of_all_cells_V": {"mean": 0.011, "standard_error": 0.061, "cells": 128, "mean_from_the_stack_with_no_layer": 0.276}, "r2SCAN": {"vacuum_step_hafnia_less_silica_eV": -1.822, "slab_gap_eV": 2.678, "highest_filled_state_shares": {"Si": 0.03, "O": 0.9, "Hf": 0.0, "Lu": 0.05, "Pa": 0.02}, "lowest_empty_state_shares": {"Si": 0.0, "O": 0.11, "Hf": 0.01, "Lu": 0.0, "Pa": 0.87}, "threshold_shift_V": 0.555, "largest_force_left_eV_per_angstrom": 0.108, "dopants": {"Lu": {"effective_coordination_number": 5.03, "oxygen_bond_angstrom": 2.191, "share_of_its_oxygens_on_Si": 0.41, "share_of_its_oxygens_on_Hf": 0.64}, "Pa": {"effective_coordination_number": 6.35, "oxygen_bond_angstrom": 2.228, "share_of_its_oxygens_on_Si": 0.09, "share_of_its_oxygens_on_Hf": 0.82}}, "Si_O_Si_bridges": 43, "oxygens_on_one_Si": 10, "O_O_bonds": 0}, "structure_from_the_learned_potentials": {"cell_angstrom": [10.5, 10.5, 30.0], "elements": "Si O Si O O O O O O Si O O Si O O O Si O O O Si O O O Si O O O O O Si O Si Si Si Si Si Si O O O O O Si Si O O O Si O O Si O Si Si O O Si O Si O O O O Si O O O O O Si O O O O Hf O O O O Hf O O Hf O Hf Hf O O O O O Hf O Hf O Hf O Hf Hf Hf O Hf O Hf O Hf O Hf O O Hf O O Hf O Hf O O O O O O Hf Hf Hf Hf O O O O Hf O O O O O O O O O Hf O O O Lu O O O Pa Lu O O O O O O O O O Lu Pa O O Pa Lu Pa O", "tags": "110101100111101110000000111110101111000111001001001010011001101110010001122221121222121211112112111212122211222112112211121112211222222211112212111111111111111111111111", "positions_angstrom": [[9.31, 1.808, 11.315], [8.386, 1.836, 10.037], [9.562, 9.841, 6.762], [1.139, 6.614, 15.028], [8.583, 8.67, 6.154], [0.049, 0.862, 11.052], [2.335, 1.262, 12.269], [3.155, 3.699, 8.317], [9.185, 4.072, 6.057], [2.278, 6.419, 11.064], [0.243, 1.536, 13.86], [8.968, 7.748, 10.57], [10.436, 4.76, 12.089], [2.905, 9.26, 8.05], [4.429, 9.454, 10.238], [6.129, 3.053, 10.601], [2.94, 9.226, 9.675], [1.441, 1.63, 7.752], [7.373, 2.01, 6.236], [2.531, 6.176, 7.767], [7.741, 3.559, 6.688], [5.068, 5.57, 8.046], [2.299, 7.861, 5.826], [6.284, 1.317, 8.508], [1.583, 1.255, 10.85], [1.576, 2.698, 10.071], [7.867, 7.935, 12.969], [6.835, 2.941, 13.261], [6.077, 6.129, 13.453], [8.574, 0.166, 7.779], [6.366, 7.386, 12.521], [7.752, 3.458, 8.344], [7.453, 8.076, 10.031], [7.053, 2.453, 9.414], [5.684, 2.487, 12.095], [5.578, 9.83, 11.323], [7.122, 0.737, 7.252], [2.515, 6.272, 6.149], [0.587, 4.054, 7.772], [9.108, 3.343, 14.825], [2.599, 6.433, 12.668], [2.264, 7.908, 10.393], [2.121, 0.061, 5.848], [1.067, 1.28, 6.184], [2.042, 5.701, 14.026], [4.037, 5.784, 5.672], [10.129, 0.573, 5.849], [2.153, 0.071, 9.982], [3.575, 5.255, 8.601], [0.416, 9.106, 7.274], [3.104, 4.873, 14.859], [7.108, 8.424, 6.853], [9.757, 3.343, 11.722], [5.492, 5.781, 6.486], [1.964, 9.177, 6.723], [6.506, 7.035, 10.89], [3.374, 5.595, 10.174], [1.657, 3.068, 8.489], [7.347, 8.009, 8.412], [1.799, 0.986, 13.777], [9.213, 5.78, 12.489], [6.373, 9.893, 6.693], [0.859, 5.554, 11.001], [4.382, 3.073, 12.762], [9.21, 7.473, 12.178], [0.985, 2.749, 5.474], [1.237, 5.369, 5.601], [5.576, 0.853, 11.865], [6.233, 7.219, 6.22], [6.572, 4.59, 6.16], [0.334, 4.105, 6.172], [6.98, 9.557, 10.523], [9.277, 4.38, 18.225], [2.294, 8.23, 22.705], [0.531, 3.296, 24.52], [4.043, 7.116, 22.992], [5.788, 5.709, 22.506], [4.008, 6.529, 20.827], [9.166, 1.664, 18.811], [7.547, 0.489, 24.457], [3.993, 8.368, 18.863], [4.038, 3.3, 24.518], [0.537, 0.487, 24.463], [4.036, 1.865, 22.994], [4.404, 2.114, 16.872], [0.542, 7.113, 22.998], [9.221, 5.558, 20.28], [7.534, 3.299, 24.516], [5.715, 9.613, 18.838], [7.579, 6.858, 20.805], [0.521, 6.911, 20.812], [7.586, 9.631, 20.554], [9.285, 4.449, 24.093], [6.636, 4.073, 16.231], [4.047, 2.647, 18.81], [2.281, 0.452, 22.508], [5.876, 5.712, 20.304], [7.725, 1.555, 16.644], [5.91, 0.347, 20.451], [2.284, 4.448, 24.093], [0.61, 8.293, 19.109], [5.786, 2.98, 22.698], [9.249, 0.381, 20.459], [4.035, 5.74, 24.46], [0.532, 1.862, 22.991], [4.049, 8.548, 24.52], [0.586, 3.051, 15.208], [8.809, 6.169, 15.701], [5.788, 4.45, 24.087], [7.542, 8.549, 24.518], [5.793, 8.232, 22.697], [10.324, 6.176, 16.794], [0.532, 1.679, 20.785], [9.286, 5.709, 22.512], [2.173, 5.657, 20.357], [2.634, 4.091, 19.18], [9.296, 9.701, 24.089], [9.296, 8.23, 22.705], [0.886, 4.343, 16.804], [4.076, 1.7, 20.719], [3.998, 9.576, 20.557], [0.547, 8.545, 24.526], [0.29, 8.169, 16.965], [9.205, 0.205, 17.139], [2.258, 0.252, 20.382], [7.538, 1.865, 22.987], [5.795, 9.698, 24.088], [5.967, 1.632, 18.797], [7.55, 4.419, 20.097], [5.79, 0.456, 22.506], [7.534, 5.741, 24.465], [7.542, 7.116, 22.992], [4.039, 0.489, 24.462], [2.284, 2.977, 22.708], [9.291, 0.455, 22.502], [2.279, 5.704, 22.51], [6.045, 0.674, 14.82], [0.402, 4.404, 20.335], [2.446, 2.141, 14.773], [2.244, 1.578, 18.76], [0.536, 5.738, 24.47], [2.294, 9.698, 24.094], [0.542, 9.638, 20.686], [9.285, 2.983, 22.7], [9.465, 9.586, 18.794], [7.611, 5.006, 14.414], [0.173, 1.751, 16.742], [2.254, 6.949, 18.835], [5.438, 8.745, 12.549], [0.566, 2.96, 18.67], [4.305, 3.216, 14.841], [8.442, 0.97, 12.393], [10.494, 8.127, 12.802], [7.499, 9.489, 17.036], [5.707, 7.043, 18.848], [5.317, 4.239, 18.973], [9.327, 10.224, 15.192], [1.992, 10.022, 14.341], [0.901, 4.534, 13.446], [7.547, 1.603, 20.945], [0.474, 8.721, 14.745], [5.621, 0.113, 16.785], [2.211, 9.476, 18.77], [4.226, 9.074, 16.959], [7.304, 3.361, 18.047], [7.529, 8.296, 18.908], [8.102, 1.386, 14.344], [9.442, 6.866, 18.725]]}, "structure_after_r2SCAN": {"cell_angstrom": [10.5, 10.5, 30.0], "elements": "Si O Si O O O O O O Si O O Si O O O Si O O O Si O O O Si O O O O O Si O Si Si Si Si Si Si O O O O O Si Si O O O Si O O Si O Si Si O O Si O Si O O O O Si O O O O O Si O O O O Hf O O O O Hf O O Hf O Hf Hf O O O O O Hf O Hf O Hf O Hf Hf Hf O Hf O Hf O Hf O Hf O O Hf O O Hf O Hf O O O O O O Hf Hf Hf Hf O O O O Hf O O O O O O O O O Hf O O O Lu O O O Pa Lu O O O O O O O O O Lu Pa O O Pa Lu Pa O", "tags": "110101100111101110000000111110101111000111001001001010011001101110010001122221121222121211112112111212122211222112112211121112211222222211112212111111111111111111111111", "positions_angstrom": [[9.315, 1.835, 11.29], [8.302, 1.873, 10.089], [9.562, 9.841, 6.762], [1.094, 6.841, 14.989], [8.583, 8.67, 6.154], [0.034, 0.877, 10.964], [2.268, 1.423, 12.255], [3.155, 3.699, 8.317], [9.185, 4.072, 6.057], [2.261, 6.483, 11.015], [0.166, 1.788, 13.831], [8.891, 7.747, 10.565], [10.433, 4.813, 12.033], [2.905, 9.26, 8.05], [4.448, 9.475, 10.216], [6.02, 3.134, 10.496], [2.951, 9.27, 9.664], [1.441, 1.63, 7.752], [7.373, 2.01, 6.236], [2.531, 6.176, 7.767], [7.741, 3.559, 6.688], [5.068, 5.57, 8.046], [2.299, 7.861, 5.826], [6.284, 1.317, 8.508], [1.57, 1.31, 10.822], [1.552, 2.755, 10.066], [7.775, 7.804, 12.99], [6.87, 3.1, 13.064], [5.867, 6.171, 13.402], [8.574, 0.166, 7.779], [6.236, 7.417, 12.482], [7.752, 3.458, 8.344], [7.396, 8.109, 10.018], [7.007, 2.484, 9.393], [5.645, 2.587, 12.006], [5.575, 9.905, 11.298], [7.122, 0.737, 7.252], [2.515, 6.272, 6.149], [0.587, 4.054, 7.772], [9.057, 3.607, 14.742], [2.558, 6.581, 12.623], [2.239, 7.966, 10.353], [2.121, 0.061, 5.848], [1.067, 1.28, 6.184], [1.986, 5.909, 13.991], [4.037, 5.784, 5.672], [10.129, 0.573, 5.849], [2.221, 0.14, 10.002], [3.575, 5.255, 8.601], [0.416, 9.106, 7.274], [3.026, 5.072, 14.842], [7.108, 8.424, 6.853], [9.81, 3.37, 11.672], [5.492, 5.781, 6.486], [1.964, 9.177, 6.723], [6.397, 7.101, 10.856], [3.366, 5.631, 10.17], [1.657, 3.068, 8.489], [7.347, 8.009, 8.412], [1.716, 1.216, 13.755], [9.165, 5.781, 12.421], [6.373, 9.893, 6.693], [0.842, 5.618, 10.952], [4.365, 3.16, 12.724], [9.132, 7.467, 12.152], [0.985, 2.749, 5.474], [1.237, 5.369, 5.601], [5.574, 0.943, 11.805], [6.233, 7.219, 6.22], [6.572, 4.59, 6.16], [0.334, 4.105, 6.172], [6.983, 9.604, 10.525], [9.123, 4.631, 18.136], [2.154, 8.565, 22.553], [0.391, 3.632, 24.368], [3.903, 7.452, 22.84], [5.648, 6.045, 22.354], [3.868, 6.854, 20.655], [9.012, 1.984, 18.691], [7.407, 0.825, 24.305], [3.859, 8.642, 18.696], [3.899, 3.636, 24.366], [0.397, 0.823, 24.311], [3.896, 2.201, 22.841], [4.294, 2.378, 16.77], [0.403, 7.449, 22.846], [9.073, 5.863, 20.145], [7.394, 3.635, 24.364], [5.557, 9.894, 18.69], [7.43, 7.176, 20.654], [0.385, 7.246, 20.676], [7.436, 9.945, 20.414], [9.145, 4.784, 23.941], [6.576, 4.3, 16.105], [3.927, 2.946, 18.691], [2.141, 0.788, 22.356], [5.736, 6.012, 20.153], [7.65, 1.816, 16.527], [5.763, 0.64, 20.306], [2.144, 4.784, 23.941], [0.47, 8.604, 18.999], [5.646, 3.316, 22.546], [9.089, 0.693, 20.322], [3.895, 6.076, 24.307], [0.392, 2.198, 22.839], [3.909, 8.884, 24.368], [0.544, 3.307, 15.163], [8.782, 6.441, 15.584], [5.648, 4.786, 23.935], [7.402, 8.884, 24.366], [5.653, 8.568, 22.544], [10.26, 6.459, 16.713], [0.384, 2.02, 20.612], [9.146, 6.044, 22.36], [2.031, 5.972, 20.214], [2.512, 4.368, 19.096], [9.156, 10.037, 23.937], [9.156, 8.566, 22.552], [0.769, 4.592, 16.769], [3.963, 2.011, 20.586], [3.865, 9.875, 20.42], [0.407, 8.881, 24.373], [0.144, 8.491, 16.85], [9.123, 0.464, 17.019], [2.146, 0.536, 20.244], [7.398, 2.2, 22.835], [5.655, 10.034, 23.936], [5.855, 1.897, 18.644], [7.414, 4.738, 19.967], [5.65, 0.792, 22.354], [7.394, 6.077, 24.313], [7.402, 7.452, 22.84], [3.899, 0.825, 24.309], [2.144, 3.312, 22.556], [9.151, 0.791, 22.35], [2.139, 6.04, 22.358], [5.966, 1.014, 14.741], [0.27, 4.744, 20.208], [2.378, 2.379, 14.723], [2.14, 1.867, 18.644], [0.397, 6.073, 24.318], [2.154, 10.034, 23.941], [0.414, 9.969, 20.559], [9.145, 3.319, 22.548], [9.33, 9.875, 18.693], [7.583, 5.262, 14.319], [0.098, 2.003, 16.694], [2.077, 7.213, 18.658], [5.424, 8.844, 12.55], [0.451, 3.236, 18.613], [4.3, 3.455, 14.784], [8.488, 1.005, 12.412], [10.389, 8.173, 12.768], [7.381, 9.775, 16.927], [5.58, 7.312, 18.68], [5.235, 4.494, 18.832], [9.24, 10.486, 15.101], [1.874, 10.243, 14.307], [0.86, 4.716, 13.427], [7.398, 1.925, 20.793], [0.335, 8.946, 14.657], [5.513, 0.37, 16.647], [2.085, 9.75, 18.645], [4.105, 9.344, 16.818], [7.215, 3.592, 17.96], [7.39, 8.584, 18.774], [8.069, 1.694, 14.255], [9.309, 7.152, 18.583]]}, "run_times": ["melt and quench of 2 cells with the learned potential PET-MAD, 64 runs (168 atoms): 2,762 to 5,632 s each on 4 vCPUs (AMD EPYC, Intel Xeon).", "r²SCAN relaxation, 128 runs (168 atoms): 359 to 2,607 s each on 16 vCPUs (AMD EPYC, Intel Xeon).", "HSE06 single point, 4 runs (168 atoms): 468 to 1,078 s each on 16 vCPUs (AMD EPYC, Intel Xeon)."]}